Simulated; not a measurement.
{"formula": "Ba3PdAg3", "space_group": "C2/m", "property": "Bader charges", "method": {"name": "r²SCAN, with Bader's analysis of the density", "program": "our DFT code", "known_error": "In our tests on over 100 crystals, our DFT code's and VASP's mean charges of an element differed by 0.01 e in the median, and by about 0.3 e at most, in perchlorates, where our DFT code's match a calculation with all the electrons."}, "notes": ["Sites are numbered by element in the order of the structure's list, and are given only where an element's atoms differ by 0.05 e or more.", "A Bader charge is not an oxidation state: in a salt it's usually smaller, and in an alloy it also counts how the atoms share the space.", "Our own script averages the atoms' charges, and gives any maximum of the density on a bond between two like atoms of a non-metal or metalloid to those atoms.", "Electrons between the atoms, as in an electride, count as an atom's unless the density has a maximum there."], "structure": {"cell": {"a": 12.17, "b": 4.621, "c": 17.221, "beta": 109.6}, "sites": [["Ba", "4i", 0.0291, 0, 0.2627], ["Ba", "4i", 0.1759, 0, 0.5795], ["Ba", "4i", 0.321, 0, 0.9076], ["Pd", "4i", 0.3973, 0, 0.129], ["Ag", "4i", 0.053, 0, 0.9406], ["Ag", "4i", 0.325, 0, 0.2661], ["Ag", "4i", 0.47, 0, 0.5768]], "relaxed_in": "r²SCAN", "starting_structure": "a calculated one from the Alexandria database"}, "values": {"mean_charges_e": {"Ba": 1.18, "Pd": -0.97, "Ag": -0.86}, "charges_of_unlike_sites_e": {"Ba1": 1.17, "Ba2": 1.11, "Ba3": 1.27, "Ag1": -0.57, "Ag2": -0.95, "Ag3": -1.06}, "mean_basin_volumes_Å3": {"Ba": 31.5, "Pd": 30.2, "Ag": 34.5}}, "ground_state": {"method": "r²SCAN", "program": "our DFT code", "energy_above_hull_meV_per_atom": 25, "magnetic_order": "none"}, "run_times": {"this_property": ["Our DFT code, r²SCAN single point with Bader charges (14 atoms, 225 k-points): 30 s on 16 vCPUs (AMD EPYC)."]}}